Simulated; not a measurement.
{"formula": "MnSn(PO4)2", "space_group": "P2_1/m", "property": "Mössbauer parameters", "of": {"nucleus": "119Sn"}, "method": {"name": "r²SCAN", "program": "dft", "known_error": "In our tests its isomer shifts missed 27 measured ones by 0.12 mm/s on average, and its splittings were typically a quarter off, and too large for tin(II)."}, "notes": ["Those differ slightly, which adds to the error of any difference between the runs, and can by itself fail a check.", "The parameters are for atoms at rest. Velocities are for the γ ray of 23.87 keV. They are calculated without the U, on the structure and in the magnetic order that r²SCAN+U gave. The splitting has the sign of eQVzz, for the excited level's tabulated quadrupole moment Q of −132 mb (Stone, IAEA, INDC(NDS)-0833, 2021).", "The hyperfine field rests on the calculated magnetic order, leaves out its orbital and dipolar parts, and isn't given as a value. At Sb in Pd₂MnSb it was 15% too large (Phys. Rev. C 13, OSTI 7362589).", "The isomer shift is against CaSnO₃ or SnO₂, from the density at the nucleus by a straight line that is fitted to the measured shifts of 27 sites. How well it ranks similar crystals hasn't been tested.", "Spin–orbit coupling is left out, which can move the gradients at and beside Sn. In our tests it moved some heavy elements' by next to nothing, and Bi's in Bi₂Se₃ by over half.", "The gradients are those of the magnetic state, whose order, uneven filling of the orbitals or slight distortion can give a site a gradient or an asymmetry that the structure's symmetry forbids.", "The remaining notes are on the crystal's structure and ground state.", "In our tests on oxides of divalent Mn or Ni, the gap in r²SCAN with a U was mostly too narrow, by up to 1.8 eV.", "r²SCAN+U can choose the wrong magnetic order, or give one to a crystal that really has none."], "structure": {"cell": {"a": 4.952, "b": 5.975, "c": 10.026, "beta": 90.64}, "sites": [["Mn", "2e", 0.0724, 0.25, 0.2234], ["Sn", "2e", 0.435, 0.25, 0.7189], ["P", "2e", 0.6069, 0.25, 0.4129], ["P", "2e", 0.8677, 0.25, 0.9042], ["O", "2e", 0.1675, 0.25, 0.8667], ["O", "2e", 0.307, 0.25, 0.395], ["O", "2e", 0.6865, 0.25, 0.5621], ["O", "2e", 0.8407, 0.25, 0.0521], ["O", "4f", 0.2864, 0.5523, 0.1676], ["O", "4f", 0.253, 0.5459, 0.6569]], "relaxed_in": "r²SCAN+U (U = 1.7 eV on Mn)", "starting_structure": "a calculated one from the Materials Project"}, "values": {"sites": {"Sn": {"isomer_shift_mm_per_s": -0.06, "quadrupole_splitting_mm_per_s": -0.79, "Vzz_1e21_V_per_m2": 8.68, "asymmetry": 0.78, "Vzz_axis": "at 89° to its shortest bond (to O)", "contact_hyperfine_field_T": null}}}, "ground_state": {"method": "r²SCAN+U", "program": "dft", "energy_above_hull_meV_per_atom": 32, "magnetic_order": "antiferromagnetic"}, "notes_on_the_results": {"notes": ["At Sn the calculation gives a contact hyperfine field of size 0.5 T.", "By Löwdin's projections, Sn's valence shell holds 0.79 s and 1.36 p electrons, of which the p orbital along the axis of Vzz holds 0.42 electrons, and the two across it 0.47 each on average. These counts move charge from anions to cations, so they compare only between sites with like neighbours, and to about 0.03 electron. In our tests an imbalance of under 0.2 electron followed the gradient poorly. In a few test crystals an s electron was worth about +3.6 mm/s of shift, and a p electron −0.4."]}, "run_times": {"this_property": ["r²SCAN single point, 2 runs (48 atoms, spin-polarised): 22 s (18 k-points) and 43 s (75 k-points) on 16 vCPUs (AMD EPYC).", "r²SCAN single point with electric field gradients (48 atoms, 75 k-points, spin-polarised): 52 s on 16 vCPUs (AMD EPYC).", "r²SCAN single point (48 atoms, 75 k-points, spin-polarised): 91 s on 16 vCPUs (AMD EPYC).", "Together these used 55 vCPU-minutes."]}}